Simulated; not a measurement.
{"material": "amorphous Si₇₂Al₂₃Ge₅ oxide", "family": "silicate glasses and oxynitrides", "design": {"base": "Si", "second": "Ge", "second_percent": 5, "third": "Al", "third_percent": 23, "fourth": null, "fourth_percent": 0, "nitrogen": 0}, "nominal_atomic_percent": {"Al": 7.97, "Ge": 1.73, "O": 65.34, "Si": 24.96}, "method": "One cell of this glass, which learned potentials quenched from the melt and DFT then relaxed. One cell's values scatter about the glass's. Springs kept the hot anions from pairing. So fast a quench leaves more disorder than a real glass has, and the composition may really crystallise or unmix. VASP then calculated the cells in r²SCAN+rVV10 at one k-point, without spin. A cell counts as relaxed if no force is over 0.15 eV/Å. A learned potential proposes how the ions follow a strain or a field, and directions in which it slides are pinned. That can leave one cell's modulus a fifth too high. The moduli are Voigt's averages, an upper bound. Neighbours are counted within 1.32 times the cation's usual distance to its three nearest anions, and their means are over the cations. The mean bond length averages each kind of bond's median. The formation energy is from the elements' crystals and molecules, whose runs had their own cutoff and k-meshes, with no correction. The electrons' responses are plain r²SCAN's. The spectrum is of independent electrons on a finer mesh, with the empty bands raised by HSE06's shift. Tauc's line is fitted where α is 30,000 to 200,000 per cm, and no gap is given where it ends well below the cells' lowest transitions. The index is at 633 nm, from ε∞ in a finite field, with that spectrum's dispersion.", "check_against_measurements": {"summary": "Against measurements on dense films and bulk glasses of oxides and oxynitrides, this method's mean error, and its root-mean-square error in a change, were: density 1% low and 5% (45 cases); Young's modulus 18% low and 21% (29 cases); index 1% high and 3% (34 cases); dielectric constant κ 3% low and 37% (76 cases); Tauc gap 13% low and 23% (31 cases, and 1 with no value). Over amorphous materials of all sorts, they were 1% high and 2% for 50 bond lengths, and 1% high and 13% for 53 coordination numbers. No formation energy or thermal conductivity was compared.", "properties": {"density": {"bar": "met", "least_change_taken_as_resolved": "12%"}, "Young's modulus": {"bar": "missed, with an error in a change of 21% (23% among films), against a bar of 11% and 64% for predicting no change", "least_change_taken_as_resolved": "26%"}, "refractive index": {"bar": "missed, with an error in a change of 4.1% among films, against a bar of 3.5% and 19% for predicting no change", "least_change_taken_as_resolved": "7%"}, "dielectric constant κ": {"bar": "missed, with an error in a change of 37% (45% among films), against a bar of 15% and 90% for predicting no change", "least_change_taken_as_resolved": "57%"}, "Tauc gap": {"bar": "missed, with an error in a change of 23%, against a bar of 9% and 39% for predicting no change", "least_change_taken_as_resolved": "26%"}, "mean bond length": {"bar": "missed, with an error in a change of 2.7% among films, against a bar of 2% and 22% for predicting no change", "least_change_taken_as_resolved": "4%"}, "mean coordination number": {"bar": "missed, with an error in a change of 13% (15% among films), against a bar of 10% and 69% for predicting no change", "least_change_taken_as_resolved": "17%"}}}, "atoms_in_the_cell": {"Al": 8, "Ge": 1, "O": 64, "Si": 25}, "density_g_per_cm3": 2.534, "youngs_modulus_gpa": 75.94, "mean_coordination": 4.147, "mean_bond_length_angstrom": 1.67, "formation_energy_ev_per_atom": -2.96, "static_dielectric_constant": 5.35, "refractive_index": 1.529, "tauc_gap_ev": 6.308, "bulk_modulus_gpa": 36.05, "shear_modulus_gpa": 33.049, "electronic_dielectric_constant": 2.31, "hse06_gap_between_levels_at_gamma_ev": 5.701, "failures": [], "structure_from_the_learned_potential": {"cubic_cell_side_angstrom": 11.01, "positions_angstrom": {"Al": [[2.301, 9.99, 7.284], [10.74, 2.338, 4.816], [7.516, 1.818, 0.284], [1.034, 1.545, 8.594], [6.321, 4.031, 10.175], [8.258, 6.03, 10.086], [0.338, 4.209, 8.901], [3.719, 3.164, 8.735]], "Ge": [[8.721, 2.723, 8.503]], "O": [[6.271, 8.738, 7.639], [10.475, 2.515, 8.669], [9.025, 2.622, 5.24], [10.903, 0.634, 5.09], [3.168, 1.155, 4.86], [3.854, 2.835, 6.803], [1.522, 4.647, 2.965], [6.916, 5.173, 8.969], [3.114, 9.737, 5.796], [3.442, 9.256, 0.791], [10.093, 7.679, 2.641], [0.585, 9.779, 7.571], [3.135, 9.914, 3.272], [3.588, 2.078, 10.98], [5.485, 2.65, 8.979], [6.021, 5.238, 2.709], [1.278, 2.854, 0.922], [8.018, 3.096, 10.119], [8.838, 9.311, 0.965], [0.251, 4.856, 7.339], [8.288, 0.126, 5.398], [2.417, 6.21, 7.944], [1.586, 7.263, 3.331], [6.954, 10.4, 2.338], [7.864, 7.542, 9.395], [4.978, 1.112, 2.11], [7.537, 7.263, 2.099], [4.034, 3.63, 2.051], [0.258, 7.365, 6.805], [5.312, 8.871, 10.039], [1.232, 2.813, 5.718], [6.439, 2.097, 6.042], [8.704, 1.024, 1.176], [5.898, 4.581, 6.646], [3.501, 9.285, 8.311], [5.122, 7.188, 1.084], [3.708, 5.773, 3.65], [10.799, 2.756, 3.145], [1.337, 0.828, 10.114], [2.122, 0.872, 7.326], [6.06, 2.936, 0.609], [6.966, 5.417, 0.284], [1.826, 5.736, 5.428], [3.955, 4.711, 9.537], [7.044, 1.634, 3.641], [8.464, 4.031, 7.391], [1.287, 5.274, 10.09], [7.654, 6.592, 6.923], [5.331, 0.052, 8.23], [10.193, 9.185, 5.305], [9.941, 5.164, 9.777], [9.046, 8.794, 7.517], [10.577, 4.65, 1.236], [9.494, 10.514, 3.16], [5.27, 10.762, 4.38], [9.372, 6.758, 0.343], [6.611, 0.67, 10.391], [3.269, 7.123, 10.305], [4.878, 3.559, 4.471], [1.012, 9.309, 1.832], [7.758, 1.322, 8.145], [1.93, 3.079, 8.742], [0.795, 6.941, 0.793], [2.238, 0.536, 1.549]], "Si": [[10.528, 8.794, 6.842], [10.843, 5.793, 0.115], [2.493, 1.938, 6.079], [2.763, 5.863, 9.49], [2.108, 5.842, 3.862], [2.019, 1.557, 0.35], [5.314, 3.24, 5.967], [6.05, 0.442, 3.15], [6.292, 1.128, 8.904], [7.764, 1.65, 5.123], [0.626, 7.79, 2.165], [1.172, 6.052, 6.862], [5.08, 9.444, 8.524], [8.935, 7.809, 1.533], [3.658, 10.607, 4.606], [2.467, 9.987, 1.837], [4.656, 4.564, 3.23], [9.728, 10.621, 4.751], [6.379, 6.3, 1.549], [7.698, 7.969, 7.874], [0.527, 3.684, 2.117], [8.52, 10.61, 1.897], [7.241, 5.113, 7.379], [4.63, 2.392, 1.213], [4.299, 8.128, 0.04]]}}, "structure_relaxed_by_dft": {"cubic_cell_side_angstrom": 10.969, "positions_angstrom": {"Al": [[2.291, 9.964, 7.287], [10.703, 2.331, 4.814], [7.498, 1.838, 0.272], [0.99, 1.511, 8.549], [6.226, 4.041, 10.105], [8.223, 5.981, 10.037], [0.351, 4.183, 8.857], [3.692, 3.071, 8.812]], "Ge": [[8.672, 2.725, 8.442]], "O": [[6.239, 8.717, 7.621], [10.427, 2.506, 8.601], [8.987, 2.605, 5.22], [10.86, 0.627, 5.097], [3.166, 1.151, 4.851], [3.834, 2.818, 6.814], [1.511, 4.647, 2.964], [6.882, 5.158, 8.909], [3.12, 9.693, 5.812], [3.428, 9.227, 0.809], [10.056, 7.647, 2.634], [0.56, 9.829, 7.569], [3.061, 9.879, 3.287], [3.566, 2.075, 10.858], [5.478, 2.629, 8.931], [6.011, 5.16, 2.694], [1.29, 2.868, 0.906], [7.976, 3.109, 10.058], [8.821, 9.271, 0.935], [0.263, 4.864, 7.305], [8.242, 0.109, 5.364], [2.479, 6.127, 7.926], [1.605, 7.271, 3.291], [6.946, 10.36, 2.309], [7.841, 7.501, 9.358], [4.952, 1.082, 2.06], [7.508, 7.23, 2.108], [3.988, 3.594, 2.018], [0.351, 7.401, 6.864], [5.308, 8.844, 10.031], [1.229, 2.812, 5.708], [6.395, 2.084, 6.019], [8.698, 1.035, 1.152], [5.861, 4.588, 6.585], [3.464, 9.239, 8.329], [5.09, 7.158, 1.132], [3.711, 5.761, 3.608], [10.779, 2.723, 3.138], [1.289, 0.8, 10.076], [2.137, 0.874, 7.317], [6.025, 2.931, 0.582], [6.908, 5.407, 0.263], [1.846, 5.767, 5.407], [3.989, 4.644, 9.572], [7.0, 1.636, 3.615], [8.419, 4.026, 7.318], [1.299, 5.24, 10.059], [7.629, 6.596, 6.871], [5.279, 0.055, 8.211], [10.169, 9.132, 5.294], [9.91, 5.128, 9.73], [9.022, 8.781, 7.507], [10.527, 4.631, 1.243], [9.475, 10.467, 3.141], [5.247, 10.695, 4.34], [9.324, 6.712, 0.34], [6.601, 0.666, 10.356], [3.284, 7.08, 10.286], [4.802, 3.517, 4.456], [0.977, 9.312, 1.792], [7.737, 1.298, 8.09], [1.905, 3.044, 8.739], [0.788, 6.93, 0.769], [2.266, 0.566, 1.534]], "Si": [[10.504, 8.791, 6.845], [10.801, 5.765, 0.11], [2.497, 1.943, 6.071], [2.791, 5.807, 9.486], [2.115, 5.85, 3.838], [1.991, 1.557, 0.323], [5.267, 3.226, 5.955], [6.023, 0.431, 3.116], [6.278, 1.114, 8.865], [7.72, 1.639, 5.101], [0.622, 7.786, 2.139], [1.214, 6.047, 6.855], [5.049, 9.407, 8.515], [8.898, 7.774, 1.522], [3.641, 10.559, 4.604], [2.444, 9.971, 1.834], [4.625, 4.516, 3.205], [9.693, 10.568, 4.735], [6.353, 6.259, 1.56], [7.67, 7.953, 7.844], [0.529, 3.673, 2.114], [8.513, 10.575, 1.867], [7.205, 5.116, 7.317], [4.601, 2.368, 1.173], [4.292, 8.098, 0.071]]}}, "run_times": ["melt and quench on the learned potential PET-MAD-S 1.6 (with VASP's single points, to correct its pressure), 6 runs (98 to 101 atoms): 7,465 to 9,747 s each on 4 vCPUs (AMD EPYC).", "r²SCAN+rVV10 relaxation in VASP, 6 runs (98 to 101 atoms): 456 to 2,684 s each on 16 vCPUs (AMD EPYC, Intel Xeon).", "r²SCAN response to a field in VASP, 4 runs (98 to 101 atoms): 985 to 1,857 s each on 16 vCPUs (AMD EPYC, Intel Xeon).", "r²SCAN response to a field in VASP (again, by damped steps, as the Born charges had missed their sum rule), 3 runs (98 to 101 atoms): 1,079 to 2,150 s each on 16 vCPUs (AMD EPYC, Intel Xeon).", "r²SCAN+rVV10 force constants in VASP, 4 runs (98 to 101 atoms): 909 to 1,466 s each on 16 vCPUs (AMD EPYC).", "r²SCAN+rVV10 elastic constants in VASP, 6 runs (98 to 101 atoms): 1,440 to 21,163 s each on 16 vCPUs (AMD EPYC, Intel Xeon).", "HSE06 levels in VASP, 4 runs (98 to 101 atoms): 104 to 380 s each on 16 vCPUs (AMD EPYC, Intel Xeon).", "r²SCAN optical spectrum in VASP, 4 runs (98 to 101 atoms): 369 to 807 s each on 16 vCPUs (AMD EPYC, Intel Xeon)."]}